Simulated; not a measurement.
{"formula": "La2PtZn3", "space_group": "Pmm2", "property": "electric field gradients and quadrupole couplings", "method": {"name": "r²SCAN", "program": "dft", "known_error": "These runs use's own PAW data, which differ from the ground state's."}, "notes": ["The gradients are for atoms at rest. Vzz is the tensor's principal value of largest size. A coupling is the size of eQVzz/h, for the isotope's tabulated quadrupole moment Q (Stone, IAEA, INDC(NDS)-0833, 2021). A site's number counts its element's sites in the structure's order.", "Spin–orbit coupling is left out, which can move the gradients at and beside Pt. In our tests it moved some heavy elements' by next to nothing, and Bi's in Bi₂Se₃ by over half.", "We haven't compared a gradient at Pt with measurement, so the known error doesn't cover it."], "caution": "Some of these results are doubtful; see the notes after them.", "values": {"sites": {"La1": {"Vzz_1e21_V_per_m2": 2.88, "asymmetry": 0.89, "isotope": "139La", "quadrupole_coupling_size_MHz": 14.4, "highest_NQR_line_MHz": 2.82}, "La2": {"Vzz_1e21_V_per_m2": 4.4, "asymmetry": 0.89, "isotope": "139La", "quadrupole_coupling_size_MHz": 21.9, "highest_NQR_line_MHz": 4.3}, "Pt": {"Vzz_1e21_V_per_m2": 40.1, "asymmetry": 0.12, "Vzz_axis": "along a"}, "Zn1": {"Vzz_1e21_V_per_m2": 9.39, "asymmetry": 0.01, "isotope": "67Zn", "quadrupole_coupling_size_MHz": 27.7, "highest_NQR_line_MHz": 8.31}, "Zn2": {"Vzz_1e21_V_per_m2": 8.28, "asymmetry": 0.09, "isotope": "67Zn", "quadrupole_coupling_size_MHz": 24.4, "highest_NQR_line_MHz": 7.32}, "Zn3": {"Vzz_1e21_V_per_m2": 8.34, "asymmetry": 0.26, "isotope": "67Zn", "quadrupole_coupling_size_MHz": 24.6, "highest_NQR_line_MHz": 7.28}}}, "structure": {"cell": {"a": 3.895, "b": 4.501, "c": 7.768}, "sites": [["La", "1a", 0, 0, 0], ["La", "1b", 0, 0.5, 0.4649], ["Pt", "1c", 0.5, 0, 0.3149], ["Zn", "1c", 0.5, 0, 0.6543], ["Zn", "1d", 0.5, 0.5, 0.1399], ["Zn", "1d", 0.5, 0.5, 0.8095]], "relaxed_in": "r²SCAN", "starting_structure": "a calculated one from the Alexandria database"}, "ground_state": {"method": "r²SCAN", "program": "dft", "energy_above_hull_meV_per_atom": 17, "magnetic_order": "none"}, "notes_on_the_results": {"notes": ["By Löwdin's projections in the DFT code, Pt's d orbitals hold 9.12 electrons, and dxy + dx²−y² − (dxz + dyz)/2 − dz² is −0.02, with z along the axis of Vzz. These counts move charge from anions to cations, so they compare only between sites with like neighbours, and to about 0.03 electron. A positive imbalance makes Vzz more positive, but uneven p orbitals, which aren't counted, often outweigh it.", "The gradient at Pt is what is left of large parts that cancel.", "At La1, La2, Zn1, Zn2 and Zn3, a coarser mesh of k-points may change the gradient by up to a quarter, or by 0.04 × 10²¹ V/m² where it is small.", "Where the asymmetry is near 1, Vzz's sign and axis say little."]}, "run_times": {"this_property": ["r²SCAN single point with electric field gradients (6 atoms, 2,912 k-points): 1.7 min on 4 vCPUs (Intel Xeon).", "r²SCAN single point with electric field gradients on a coarser k-mesh as a check (6 atoms, 1,320 k-points): 30 s on 4 vCPUs (Intel Xeon).", "r²SCAN single point (6 atoms, 700 k-points): 44 s on 4 vCPUs (AMD EPYC).", "Together these used 12 vCPU-minutes."]}}